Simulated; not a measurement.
{"formula": "BiSnSbO6", "space_group": "P312", "property": "doping limits", "method": {"name": "r²SCAN supercells of the charged native defects, at one k-point, corrected for their size, and set against HSE06's band edges", "program": "VASP 6.6.1, with our DFT code for the band edges and the permittivity, and pydefect 0.10.1 for the correction", "known_error": "Where two crystals' limits differed by 0.75 eV or more, the one with the lower value had reached the higher measured carrier density in 26 of 26 p-type pairs, mostly against three oxides, and 36 of 47 n-type ones, and in wide gaps the limits can be too hopeful by 0.7 eV or more."}, "notes": ["The limits are from vacancies of Bi, Sn, Sb and O; interstitial Bi, Sn, Sb and O; the antisites O on Bi, O on Sb, O on Sn, Bi on O, Bi on Sn, Sb on O, Sb on Bi, Sb on Sn, Sn on O, Sn on Bi, Bi on Sb and Sn on Sb. Net charges are in brackets, with any spin. With its electrons paired, each is taken at its usual charges, or, if it has none, at growing charges of both signs, up to one that is too great for it, and beyond 4 only as far as its ions' full charges lead. Unpaired electrons are tried where one of those states has a level for them. A listed state needn't be the defect's stable one anywhere in the gap, and at a high charge may include carriers that the host traps beside it. The supercell has 72 atoms, and its images lie 9.9 Å apart. There, at one mean-value k-point, away from Γ, VASP relaxed 143 defect structures with PBEsol, and then, with r²SCAN, each defect's best at each charge that it held. A relaxation stops, often at its first step in the second functional, once it is predicted to gain under 4 meV more in the first or 8 meV in the second, and that gain is counted. One that runs out of steps may have up to 50 meV left. The size correction (after Kumagai and Oba) uses a static permittivity of 23 to 25 by axis.", "A limit is the Fermi level at which the first of these native defects costs nothing, and says nothing of whether a dopant dissolves or is shallow.", "The remaining notes are on the crystal's structure and ground state.", "With spin–orbit coupling a gap in r²SCAN is usually too narrow, so it needn't be nearer the real one than the gap without."], "caution": "Some of these results are doubtful; see the notes after them.", "values": {"host_band_gap_eV": 3.45, "p_type_limit_above_valence_band_eV": 1.6, "n_type_limit_below_conduction_band_eV": 0.77, "growth_for_these_limits": "the best for each doping"}, "structure": {"cell": {"a": 5.357, "c": 4.965}, "sites": [["Bi", "1a", 0, 0, 0], ["Sn", "1d", "1/3", "2/3", 0.5], ["Sb", "1f", "2/3", "1/3", 0.5], ["O", "6l", 0.3697, 0.01, 0.2791]], "relaxed_in": "r²SCAN", "starting_structure": "a calculated one, made by putting other elements into a structure from the Materials Project or the Crystallography Open Database and relaxing it with the learned potential PET-OMat"}, "ground_state": {"method": "r²SCAN", "program": "our DFT code", "energy_above_hull_meV_per_atom": 30, "magnetic_order": "none"}, "notes_on_the_results": {"notes": ["Aligned by the mean electrostatic potential, HSE06's valence-band top lies 0.48 eV below r²SCAN's, and its conduction-band bottom 0.21 eV above r²SCAN's, whose gap is 2.76 eV with the supercell's settings. These values leave out spin–orbit coupling, which narrows the ground state's gap by 0.39 eV. The chemical potentials are bounded by the crystal's competing phases, calculated in our DFT code with r²SCAN at 0 K, and by O₂ at 1000 K and 1 bar, with free energies from CODATA and the NIST-JANAF tables. Any lower form of its own formula is ignored. These energies put the crystal 30 meV per atom above its competing phases of other formulas, which is within the functional's error, so it is taken as level with them, which narrows the chemical potentials' range or fixes them.", "p-type limit: 1.60 eV, counted from the valence-band top into the gap. With the Fermi level there, Sb on Sn (+) costs nothing. This is with chemical potentials, counted from the elements at 0 K, of −1.73 eV for Bi, −3.41 eV for Sn, −2.97 eV for Sb and −1.10 eV for O, in equilibrium with O₂ gas at 1000 K and 1 bar, solid SnO₂ from the Materials Project, solid BiSbO₄ from the Materials Project and solid Bi₂Sn₂O₇ from OQMD. The limit depends on how stable solid Bi₂Sn₂O₇ really is, for which only a predicted structure was used.", "In that growth, with the Fermi level at the valence-band top, the formation energies, in the order in which the donors would pin it, are −1.60 eV for Sb on Sn (+), −2.07 eV for interstitial Sn (4+), −1.93 eV for interstitial Sb (5+), −0.74 eV for interstitial Bi (3+), −0.83 eV for interstitial Bi (4+, spin 1/2), −0.39 eV for the O vacancy (2+), −0.90 eV for interstitial Bi (5+), −0.59 eV for Bi on O (5+), −0.41 eV for interstitial Sb (4+, spin 1/2), −0.37 eV for Sn on O (6+), −0.09 eV for Sb on O (5+), 0.03 eV for Bi on Sn (+), 0.21 eV for Sb on O (7+), 0.36 eV for Sn on O (5+, spin 1/2), 0.25 eV for Sb on Bi (2+), 0.66 eV for Bi on O (4+, spin 1/2), 0.57 eV for interstitial Sn (3+, spin 1/2), 0.78 eV for Sn on O (4+), 0.64 eV for interstitial Sb (3+), 1.48 eV for Sb on O (4+, spin 1/2), 0.41 eV for Sn on Bi (+), 1.65 eV for Bi on O (3+), 2.67 eV for Sn on O (3+, spin 1/2), 2.19 eV for interstitial Bi (2+, spin 1/2), 3.29 eV for Sb on O (3+), 1.27 eV for the O vacancy (+, spin 1/2), 2.60 eV for interstitial Sn (2+), 1.38 eV for Sb on Bi (+, spin 1/2), 3.87 eV for Bi on O (2+, spin 1/2), 4.25 eV for Sn on O (2+), 5.17 eV for Sb on O (2+, spin 1/2), 10.50 eV for O on Sn (4+), 9.65 eV for O on Sn (3+, spin 1/2), 11.56 eV for O on Sb (3+), 9.57 eV for O on Sn (2+), 10.88 eV for O on Sb (2+, spin 1/2), 5.96 eV for Bi on O (+), 6.65 eV for Sb on O (+), 7.04 eV for Sn on O (+, spin 1/2) and 10.93 eV for O on Sb (+, spin 1). Where a defect costs more at a greater charge, by these energies it never takes that charge with the Fermi level in the gap. Sb on Sn (+) has 6 O at 2.00 Å, where Sn had 6 O at 2.07 Å.", "n-type limit: 0.77 eV, counted from the conduction-band bottom into the gap. With the Fermi level there, Sn on Sb (−) costs nothing. This is with chemical potentials, counted from the elements at 0 K, of −0.47 eV for Bi, −1.52 eV for Sn, −0.45 eV for Sb and −2.04 eV for O, in equilibrium with solid SnO₂ from the Materials Project, solid BiSbO₄ from the Materials Project, solid Sb₂O₃ from the Materials Project and solid BiSb₃O₈ from our own calculations. The limit depends on how stable solid BiSb₃O₈ really is, for which only a predicted structure was used.", "In that growth, with the Fermi level at the conduction-band bottom, the formation energies, in the order in which the acceptors would pin it, are −0.77 eV for Sn on Sb (−), −1.70 eV for the Sn vacancy (4−), −1.39 eV for O on Sn (6−), −1.10 eV for the Sb vacancy (5−), −0.37 eV for the Bi vacancy (3−), −0.04 eV for Bi on Sb (2−), 0.33 eV for O on Sb (6−, spin 1/2), 0.84 eV for O on Sn (5−, spin 1/2), 0.47 eV for interstitial O (2−), 2.40 eV for O on Sb (7−), 0.42 eV for Bi on Sn (−), 1.75 eV for O on Sn (4−), 0.44 eV for Sn on Bi (−), 1.77 eV for the Sb vacancy (4−, spin 1/2), 1.38 eV for the Sn vacancy (3−, spin 1/2), 2.30 eV for O on Sb (5−), 0.57 eV for Sb on Sn (−), 3.60 eV for O on Bi (5−), 3.85 eV for O on Sb (4−, spin 1/2), 4.20 eV for O on Bi (4−, spin 1/2), 3.51 eV for O on Sn (3−, spin 1/2), 3.67 eV for O on Bi (3−), 5.66 eV for Sn on O (4−), 1.51 eV for Bi on Sb (−, spin 1/2), 5.61 eV for O on Sb (3−), 6.22 eV for Sn on O (3−, spin 1/2), 5.18 eV for O on Bi (2−, spin 1/2), 5.60 eV for O on Sn (2−), 5.65 eV for Sn on O (2−), 7.65 eV for O on Sb (2−, spin 1/2), 4.39 eV for Sb on O (−), 4.99 eV for Bi on O (−), 6.24 eV for Sn on O (−, spin 1/2), 8.09 eV for O on Bi (−), 8.19 eV for O on Sn (−, spin 1/2) and 10.48 eV for O on Sb (−). Where a defect costs more at a greater charge, by these energies it never takes that charge with the Fermi level in the gap. Sn on Sb (−) has 6 O at 2.06 Å, where Sb had 6 O at 1.99 Å.", "HSE06 often falls short in a gap this wide. DD-RSH-CAM, a hybrid whose exact exchange follows the crystal's screening in r²SCAN, puts the band edges 4.2 eV apart, by our DFT code and without spin–orbit coupling. In oxides that is often 0.5 eV or more too wide. With its edges in place of HSE06's, the same defects would give a p-type limit of 2.12 eV and an n-type limit of 1.01 eV. In our tests on four oxides and nitrides, published n-type limits lay within about 0.2 eV of DD-RSH-CAM's, and three p-type ones between the two hybrids'.", "O on Bi (+), O on Sn (+) and Sb on O (6+) are left out, since each doesn't hold that charge here, and takes electrons from the valence band or from distant atoms. Bi on O (3−), Bi on O (2−), Sb on O (3−), Sb on O (2−), Sn on Sb (3−) and Sn on Sb (2−) are left out, since each doesn't hold that charge here, and gives electrons to the conduction band or to distant atoms. Whether a defect holds a charge was tested only in PBEsol or r²SCAN, so a state that is left out might be held with the Fermi level between r²SCAN's band edge and HSE06's. A hole or an electron in a wide orbital that is made of a band's own states is taken to move with that band's edge from r²SCAN to HSE06. The formation energies above include that change, which is 1.44 eV for O on Sb (+, spin 1), 2.88 eV for O on Sb (3+), 1.92 eV for O on Sb (2+, spin 1/2), 1.92 eV for O on Sn (2+), 2.88 eV for O on Sn (4+), 1.92 eV for O on Sn (3+, spin 1/2), 0.48 eV for the Sb vacancy (4−, spin 1/2), 0.48 eV for the Sn vacancy (3−, spin 1/2) and 0.21 eV for O on Bi (4−, spin 1/2).", "Another form of this crystal is 1 meV per atom lower, so this one may be unstable to a distortion that this supercell can't hold.", "The remaining notes are on the crystal's structure and ground state.", "Without spin–orbit coupling, a wide gap in r²SCAN of an oxide of Bi is typically within about 10% of the measured edge of absorption."]}, "run_times": {"this_property": ["Our DFT code, r²SCAN single point (9 atoms, 96 k-points): 7 s on 4 vCPUs (AMD EPYC).", "Our DFT code, HSE06 single point with band energies (9 atoms, 96 k-points, bands at 2 k-points): 46 s on 16 vCPUs (Intel Xeon).", "Our DFT code, r²SCAN single point with band energies (9 atoms, 150 k-points, bands at 4 k-points): 14 s on 4 vCPUs (Intel Xeon).", "Our DFT code, r²SCAN DFPT Γ-point phonons, permittivity and Born charges with their ground state (9 atoms, 96 k-points, further k-points of its own for the field's response): 39 s on 16 vCPUs (Intel Xeon).", "pydefect, finite-size charge corrections, 223 runs: 2 to 5 s each on 4 vCPUs, summing to 11 min.", "Our DFT code, r²SCAN DFPT permittivity and Born charges with their ground state (9 atoms, 96 k-points, further k-points of its own for the field's response): 19 s on 4 vCPUs (Intel Xeon 6975P-C).", "Our DFT code, RPA@r²SCAN dielectric matrix at one q-point with its ground state (9 atoms, 2×2×2 k-mesh, 1,108 empty bands, 150 eV screening cutoff): 18 s on 16 vCPUs (Intel Xeon).", "Our DFT code, DD-RSH-CAM single point (9 atoms, 96 k-points): 42 s on 16 vCPUs (Intel Xeon).", "Our DFT code, DD-RSH-CAM's screened stand-in single point with band energies (9 atoms, 96 k-points, bands at 2 k-points): 89 s on 16 vCPUs (Intel Xeon).", "Its runs, timed or not, include those on the perfect crystal, and any on an element, but not those behind its hull of competing phases."]}}